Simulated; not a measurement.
{"material": "amorphous Hf₀.₆Si₀.₄O₁.₂₂N₀.₅₂ on 4H-SiC", "family": "amorphous insulators on GaN and silicon carbide", "design": {"channel": "4H-SiC", "host": "Hf", "guest": "Si", "share": 0.4, "nitrogen": 0.3}, "what": "one periodic stack of amorphous Hf₀.₆Si₀.₄O₁.₂₂N₀.₅₂ and 4H-SiC(0001), with two interfaces", "formula": "Hf24C120H24N24O56Si136", "method": "Quenched from the melt with the learned potential PET-MAD, and partly relaxed in r²SCAN with the channel's inner planes held. The barriers use this stack's line-up, HSE06 edges for the channel, and dielectric-dependent PBE0 edges for the vibrating glass. The channel is two mirrored halves, whose backs are capped with hydrogen and face each other across a gap.", "check_against_measurements": {"summary": "Barriers for holes were compared with 18 photoemission values from three groups, mostly of simple oxides on GaN. A change of insulator within one group's values was 0.63 eV off, against 1.03 eV for predicting no change, but among the metal oxides alone it was hardly better than predicting no change. Barriers for electrons failed the same check (1.6 eV off, no better than no change), and oxynitrides, the interface's own dipole and the other properties are unchecked.", "properties": {"barrier for holes": {"bar": "missed, with an error in a change of 0.63 eV, where 0.5 was allowed and predicting no change gives 1.03", "least_change_taken_as_resolved": "0.65 eV"}}, "failed": {"barrier for electrons": "an error in a change of 1.63 eV, against a bar of 0.50 and 1.60 for predicting no change"}}, "known_limit": "Against 12 measured cases on GaN and SiC, ten of this method's conduction edges were within about 0.8 eV, as often high as low. MgO's was about 3 eV too low, and that of an oxide of Al and Ti 1.5 eV too high. So a change in the barrier for electrons between insulators was no better than predicting none.", "caveats": ["By our own rule, a cell is partly crystallised if its cations' strongest Bragg peak is over half a perfect crystal's. Glassy ones have 0.15 to 0.4 of it, and some lie between.", "The hybrid's gaps of these glasses can miss those of real films by about 2 eV either way. Silica's is 9.9 eV against a measured 8.9 (Afanas'ev and Stesmans, 2000), and MgO's barriers on GaN are 2.3 eV for holes and 0.1 for electrons, against a measured 1.2 and 2.8 (Supardan and colleagues, 2019)."], "against_photoemission": "This very pair wasn't compared. In the check's HfO₂ on 4H-SiC, the insulator's conduction edge over the channel's valence edge is 0.23 eV above one group's measured value, and the barrier for holes is 0.57 eV above one group's measured value. Nitrogen moves the valence edge, and this design may miss by another amount.", "quench_ps": 13.8, "partly_crystallised": false, "strongest_bragg_peak_of_the_cations": 0.258, "barriers_ev": {"electrons": 0.55, "holes": 1.474}, "r2scan_gap_at_one_k_point_ev": 2.737, "largest_force_left_ev_angstrom": 0.122, "structure_from_learned_potential": {"lattice_angstrom": [[9.228, 5.328, 0.0], [-9.228, 5.328, 0.0], [0.0, 0.0, 45.894]], "sites_fractional": [["Si", 0.0012, 0.511, 0.5971], ["Si", 0.1651, 0.8406, 0.5982], ["Si", 0.0099, 0.0141, 0.5998], ["Si", 0.1726, 0.3423, 0.5951], ["Si", 0.3365, 0.6798, 0.5991], ["Si", 0.3391, 0.1767, 0.595], ["Si", 0.5045, 0.5123, 0.5971], ["Si", 0.6702, 0.8411, 0.5972], ["Si", 0.5031, 0.0106, 0.5972], ["Si", 0.6674, 0.3416, 0.5955], ["Si", 0.8309, 0.6771, 0.5979], ["Si", 0.8307, 0.1734, 0.5979], ["C", 0.1685, 0.6743, 0.5841], ["C", 0.3348, 0.0048, 0.5837], ["C", 0.1709, 0.1751, 0.5823], ["C", 0.3375, 0.5123, 0.5841], ["C", 0.5032, 0.8431, 0.5844], ["C", 0.5039, 0.3449, 0.5826], ["C", 0.6684, 0.6754, 0.5823], ["C", 0.8382, 0.0093, 0.5853], ["C", 0.6673, 0.1732, 0.5827], ["C", 0.8352, 0.5098, 0.5839], ["C", 0.0005, 0.8421, 0.5844], ["C", 0.0006, 0.3408, 0.5845], ["Si", 0.167, 0.6678, 0.5427], ["Si", 0.3334, 0.0001, 0.5424], ["Si", 0.1668, 0.1673, 0.5419], ["Si", 0.3345, 0.5027, 0.5425], ["Si", 0.5003, 0.8348, 0.5427], ["Si", 0.5007, 0.3358, 0.5418], ["Si", 0.6671, 0.668, 0.542], ["Si", 0.8345, 0.0015, 0.5431], ["Si", 0.6665, 0.1669, 0.5419], ["Si", 0.8339, 0.5021, 0.5424], ["Si", 0.9998, 0.8351, 0.543], ["Si", 0.9996, 0.3344, 0.5425], ["C", 0.1667, 0.5, 0.5287], ["C", 0.3333, 0.8333, 0.5287], ["C", 0.1667, 1.0, 0.5287], ["C", 0.3333, 0.3333, 0.5287], ["C", 0.5, 0.6667, 0.5287], ["C", 0.5, 0.1667, 0.5287], ["C", 0.6667, 0.5, 0.5287], ["C", 0.8333, 0.8333, 0.5287], ["C", 0.6667, 1.0, 0.5287], ["C", 0.8333, 0.3333, 0.5287], ["C", 0.0, 0.6667, 0.5287], ["C", 0.0, 0.1667, 0.5287], ["Si", 0.1667, 0.5, 0.4874], ["Si", 0.3333, 0.8333, 0.4874], ["Si", 0.1667, 1.0, 0.4874], ["Si", 0.3333, 0.3333, 0.4874], ["Si", 0.5, 0.6667, 0.4874], ["Si", 0.5, 0.1667, 0.4874], ["Si", 0.6667, 0.5, 0.4874], ["Si", 0.8333, 0.8333, 0.4874], ["Si", 0.6667, 1.0, 0.4874], ["Si", 0.8333, 0.3333, 0.4874], ["Si", 0.0, 0.6667, 0.4874], ["Si", 0.0, 0.1667, 0.4874], ["C", 0.1667, 0.6667, 0.4737], ["C", 0.3333, 0.0, 0.4737], ["C", 0.1667, 0.1667, 0.4737], ["C", 0.3333, 0.5, 0.4737], ["C", 0.5, 0.8333, 0.4737], ["C", 0.5, 0.3333, 0.4737], ["C", 0.6667, 0.6667, 0.4737], ["C", 0.8333, 0.0, 0.4737], ["C", 0.6667, 0.1667, 0.4737], ["C", 0.8333, 0.5, 0.4737], ["C", 0.0, 0.8333, 0.4737], ["C", 0.0, 0.3333, 0.4737], ["Si", 0.1667, 0.6667, 0.4325], ["Si", 0.3333, 0.0, 0.4325], ["Si", 0.1667, 0.1667, 0.4325], ["Si", 0.3333, 0.5, 0.4325], ["Si", 0.5, 0.8333, 0.4325], ["Si", 0.5, 0.3333, 0.4325], ["Si", 0.6667, 0.6667, 0.4325], ["Si", 0.8333, 0.0, 0.4325], ["Si", 0.6667, 0.1667, 0.4325], ["Si", 0.8333, 0.5, 0.4325], ["Si", 0.0, 0.8333, 0.4325], ["Si", 0.0, 0.3333, 0.4325], ["C", 1.0, 0.5, 0.4189], ["C", 0.1667, 0.8333, 0.4189], ["C", 0.0, 0.0, 0.4189], ["C", 0.1667, 0.3333, 0.4189], ["C", 0.3333, 0.6667, 0.4189], ["C", 0.3333, 0.1667, 0.4189], ["C", 0.5, 0.5, 0.4189], ["C", 0.6667, 0.8333, 0.4189], ["C", 0.5, 1.0, 0.4189], ["C", 0.6667, 0.3333, 0.4189], ["C", 0.8333, 0.6667, 0.4189], ["C", 0.8333, 0.1667, 0.4189], ["Si", 1.0, 0.5, 0.3777], ["Si", 0.1667, 0.8333, 0.3777], ["Si", 0.0, 0.0, 0.3777], ["Si", 0.1667, 0.3333, 0.3777], ["Si", 0.3333, 0.6667, 0.3777], ["Si", 0.3333, 0.1667, 0.3777], ["Si", 0.5, 0.5, 0.3777], ["Si", 0.6667, 0.8333, 0.3777], ["Si", 0.5, 1.0, 0.3777], ["Si", 0.6667, 0.3333, 0.3777], ["Si", 0.8333, 0.6667, 0.3777], ["Si", 0.8333, 0.1667, 0.3777], ["C", 0.1667, 0.6667, 0.3639], ["C", 0.3333, 0.0, 0.3639], ["C", 0.1667, 0.1667, 0.3639], ["C", 0.3333, 0.5, 0.3639], ["C", 0.5, 0.8333, 0.3639], ["C", 0.5, 0.3333, 0.3639], ["C", 0.6667, 0.6667, 0.3639], ["C", 0.8333, 0.0, 0.3639], ["C", 0.6667, 0.1667, 0.3639], ["C", 0.8333, 0.5, 0.3639], ["C", 0.0, 0.8333, 0.3639], ["C", 0.0, 0.3333, 0.3639], ["H", 0.1667, 0.6667, 0.3406], ["H", 0.3333, 0.0, 0.3406], ["H", 0.1667, 0.1667, 0.3406], ["H", 0.3333, 0.5, 0.3406], ["H", 0.5, 0.8333, 0.3406], ["H", 0.5, 0.3333, 0.3406], ["H", 0.6667, 0.6667, 0.3406], ["H", 0.8333, 0.0, 0.3406], ["H", 0.6667, 0.1667, 0.3406], ["H", 0.8333, 0.5, 0.3406], ["H", 0.0, 0.8333, 0.3406], ["H", 0.0, 0.3333, 0.3406], ["Si", 0.9983, 0.5011, 0.9999], ["Si", 0.162, 0.8313, 0.0015], ["Si", 0.9951, 0.0003, 0.9983], ["Si", 0.1651, 0.3306, 0.9968], ["Si", 0.3358, 0.6687, 0.9984], ["Si", 0.3318, 0.1647, 0.0015], ["Si", 0.4978, 0.4946, 0.9978], ["Si", 0.6662, 0.8306, 0.0011], ["Si", 0.4964, 0.0012, 0.001], ["Si", 0.6654, 0.3303, 0.9997], ["Si", 0.8278, 0.6623, 0.0025], ["Si", 0.831, 0.1666, 0.0013], ["C", 0.1677, 0.6667, 0.0132], ["C", 0.3281, 0.9974, 0.0148], ["C", 0.1637, 0.1658, 0.0127], ["C", 0.3314, 0.4981, 0.0114], ["C", 0.4995, 0.8338, 0.0132], ["C", 0.4994, 0.3314, 0.0135], ["C", 0.6612, 0.6615, 0.0144], ["C", 0.8316, 0.9992, 0.014], ["C", 0.6646, 0.1661, 0.0142], ["C", 0.8308, 0.4967, 0.0143], ["C", 0.9959, 0.8333, 0.0134], ["C", 0.0019, 0.3347, 0.0126], ["Si", 0.1673, 0.6666, 0.0547], ["Si", 0.3323, 0.9995, 0.0555], ["Si", 0.1657, 0.1668, 0.0544], ["Si", 0.3327, 0.4994, 0.0537], ["Si", 0.4997, 0.8331, 0.0547], ["Si", 0.5002, 0.3335, 0.0547], ["Si", 0.665, 0.6652, 0.0551], ["Si", 0.8333, 0.9998, 0.0549], ["Si", 0.6663, 0.1667, 0.0551], ["Si", 0.8326, 0.4989, 0.0552], ["Si", 0.9995, 0.8341, 0.0549], ["Si", 0.0013, 0.334, 0.0543], ["C", 0.1667, 0.5, 0.0685], ["C", 0.3333, 0.8333, 0.0685], ["C", 0.1667, 1.0, 0.0685], ["C", 0.3333, 0.3333, 0.0685], ["C", 0.5, 0.6667, 0.0685], ["C", 0.5, 0.1667, 0.0685], ["C", 0.6667, 0.5, 0.0685], ["C", 0.8333, 0.8333, 0.0685], ["C", 0.6667, 1.0, 0.0685], ["C", 0.8333, 0.3333, 0.0685], ["C", 0.0, 0.6667, 0.0685], ["C", 0.0, 0.1667, 0.0685], ["Si", 0.1667, 0.5, 0.1097], ["Si", 0.3333, 0.8333, 0.1097], ["Si", 0.1667, 1.0, 0.1097], ["Si", 0.3333, 0.3333, 0.1097], ["Si", 0.5, 0.6667, 0.1097], ["Si", 0.5, 0.1667, 0.1097], ["Si", 0.6667, 0.5, 0.1097], ["Si", 0.8333, 0.8333, 0.1097], ["Si", 0.6667, 1.0, 0.1097], ["Si", 0.8333, 0.3333, 0.1097], ["Si", 0.0, 0.6667, 0.1097], ["Si", 0.0, 0.1667, 0.1097], ["C", 0.1667, 0.6667, 0.1235], ["C", 0.3333, 0.0, 0.1235], ["C", 0.1667, 0.1667, 0.1235], ["C", 0.3333, 0.5, 0.1235], ["C", 0.5, 0.8333, 0.1235], ["C", 0.5, 0.3333, 0.1235], ["C", 0.6667, 0.6667, 0.1235], ["C", 0.8333, 0.0, 0.1235], ["C", 0.6667, 0.1667, 0.1235], ["C", 0.8333, 0.5, 0.1235], ["C", 0.0, 0.8333, 0.1235], ["C", 0.0, 0.3333, 0.1235], ["Si", 0.1667, 0.6667, 0.1646], ["Si", 0.3333, 0.0, 0.1646], ["Si", 0.1667, 0.1667, 0.1646], ["Si", 0.3333, 0.5, 0.1646], ["Si", 0.5, 0.8333, 0.1646], ["Si", 0.5, 0.3333, 0.1646], ["Si", 0.6667, 0.6667, 0.1646], ["Si", 0.8333, 0.0, 0.1646], ["Si", 0.6667, 0.1667, 0.1646], ["Si", 0.8333, 0.5, 0.1646], ["Si", 0.0, 0.8333, 0.1646], ["Si", 0.0, 0.3333, 0.1646], ["C", 1.0, 0.5, 0.1782], ["C", 0.1667, 0.8333, 0.1782], ["C", 0.0, 0.0, 0.1782], ["C", 0.1667, 0.3333, 0.1782], ["C", 0.3333, 0.6667, 0.1782], ["C", 0.3333, 0.1667, 0.1782], ["C", 0.5, 0.5, 0.1782], ["C", 0.6667, 0.8333, 0.1782], ["C", 0.5, 1.0, 0.1782], ["C", 0.6667, 0.3333, 0.1782], ["C", 0.8333, 0.6667, 0.1782], ["C", 0.8333, 0.1667, 0.1782], ["Si", 1.0, 0.5, 0.2194], ["Si", 0.1667, 0.8333, 0.2194], ["Si", 0.0, 0.0, 0.2194], ["Si", 0.1667, 0.3333, 0.2194], ["Si", 0.3333, 0.6667, 0.2194], ["Si", 0.3333, 0.1667, 0.2194], ["Si", 0.5, 0.5, 0.2194], ["Si", 0.6667, 0.8333, 0.2194], ["Si", 0.5, 1.0, 0.2194], ["Si", 0.6667, 0.3333, 0.2194], ["Si", 0.8333, 0.6667, 0.2194], ["Si", 0.8333, 0.1667, 0.2194], ["C", 0.1667, 0.6667, 0.2332], ["C", 0.3333, 0.0, 0.2332], ["C", 0.1667, 0.1667, 0.2332], ["C", 0.3333, 0.5, 0.2332], ["C", 0.5, 0.8333, 0.2332], ["C", 0.5, 0.3333, 0.2332], ["C", 0.6667, 0.6667, 0.2332], ["C", 0.8333, 0.0, 0.2332], ["C", 0.6667, 0.1667, 0.2332], ["C", 0.8333, 0.5, 0.2332], ["C", 0.0, 0.8333, 0.2332], ["C", 0.0, 0.3333, 0.2332], ["H", 0.1667, 0.6667, 0.2565], ["H", 0.3333, 0.0, 0.2565], ["H", 0.1667, 0.1667, 0.2565], ["H", 0.3333, 0.5, 0.2565], ["H", 0.5, 0.8333, 0.2565], ["H", 0.5, 0.3333, 0.2565], ["H", 0.6667, 0.6667, 0.2565], ["H", 0.8333, 0.0, 0.2565], ["H", 0.6667, 0.1667, 0.2565], ["H", 0.8333, 0.5, 0.2565], ["H", 0.0, 0.8333, 0.2565], ["H", 0.0, 0.3333, 0.2565], ["N", 0.6296, 0.6863, 0.6848], ["O", 0.861, 0.5226, 0.694], ["O", 0.5166, 0.6842, 0.9161], ["O", 0.94, 0.3391, 0.696], ["O", 0.4317, 0.9548, 0.6992], ["O", 0.9316, 0.4175, 0.838], ["O", 0.3159, 0.6671, 0.7882], ["O", 0.8344, 0.1735, 0.9662], ["O", 0.1471, 0.8077, 0.9087], ["Si", 0.0066, 0.5937, 0.8387], ["Hf", 0.9741, 0.6576, 0.9388], ["O", 0.1084, 0.2667, 0.6799], ["Si", 0.9085, 0.1208, 0.8654], ["O", 0.7374, 0.9722, 0.9148], ["N", 0.4088, 0.3386, 0.6864], ["Hf", 0.9129, 0.1102, 0.9354], ["O", 0.3339, 0.1608, 0.9652], ["Hf", 0.6027, 0.1372, 0.8327], ["Si", 0.6698, 0.8117, 0.7107], ["O", 0.4767, 0.0101, 0.9665], ["N", 0.4582, 0.2228, 0.7499], ["O", 0.759, 0.2374, 0.9158], ["Hf", 0.6113, 0.4673, 0.8729], ["Si", 0.94, 0.3041, 0.8142], ["Hf", 0.3581, 0.0303, 0.7679], ["O", 0.9933, 0.1959, 0.8952], ["N", 0.815, 0.1878, 0.6361], ["N", 0.4501, 0.9732, 0.8041], ["O", 0.8645, 0.7544, 0.914], ["Hf", 0.6626, 0.667, 0.9394], ["O", 0.9845, 0.5456, 0.9049], ["Hf", 0.0073, 0.3401, 0.6528], ["N", 0.0712, 0.669, 0.8043], ["O", 0.5742, 0.5283, 0.7395], ["Hf", 0.0013, 0.7933, 0.7798], ["O", 0.8967, 0.6363, 0.8564], ["O", 0.168, 0.3158, 0.9599], ["N", 0.6509, 0.2296, 0.6839], ["Hf", 0.4529, 0.1943, 0.7046], ["N", 0.9897, 0.1913, 0.832], ["O", 0.7412, 0.0993, 0.8615], ["N", 0.5788, 0.0264, 0.752], ["Hf", 0.0711, 0.2831, 0.7209], ["O", 0.6385, 0.7811, 0.8007], ["O", 0.9909, 0.8135, 0.6959], ["Si", 0.7938, 0.3508, 0.7039], ["N", 0.7666, 0.3295, 0.7407], ["O", 0.6417, 0.6426, 0.8502], ["N", 0.4984, 0.4823, 0.9601], ["Hf", 0.2265, 0.1851, 0.6602], ["O", 0.5199, 0.5383, 0.6327], ["Hf", 0.6093, 0.0411, 0.8994], ["O", 0.8784, 0.1463, 0.7495], ["O", 0.6717, 0.8159, 0.9658], ["Si", 0.6605, 0.1911, 0.6484], ["O", 0.9689, 0.9902, 0.7797], ["Si", 0.1454, 0.6565, 0.8935], ["Si", 0.9178, 0.011, 0.748], ["Hf", 0.3326, 0.3142, 0.9359], ["O", 0.6709, 0.5424, 0.8002], ["N", 0.5592, 0.2895, 0.8497], ["O", 0.4265, 0.8771, 0.9199], ["O", 0.1127, 0.5774, 0.7487], ["Si", 0.6677, 0.3076, 0.9291], ["O", 0.994, 0.5211, 0.9649], ["Hf", 0.0261, 0.6636, 0.7238], ["O", 0.2515, 0.6112, 0.9089], ["O", 0.9997, 0.5147, 0.6344], ["N", 0.1571, 0.8847, 0.7432], ["N", 0.4432, 0.0054, 0.8648], ["Hf", 0.0369, 0.026, 0.8233], ["O", 0.9845, 0.0088, 0.9625], ["Hf", 0.3144, 0.8413, 0.6614], ["O", 0.6666, 0.8246, 0.6327], ["Si", 0.6583, 0.681, 0.6485], ["O", 0.822, 0.6561, 0.9666], ["O", 0.3539, 0.1875, 0.6298], ["O", 0.8843, 0.8034, 0.8173], ["O", 0.0716, 0.4093, 0.7923], ["O", 0.1982, 0.9896, 0.8], ["Hf", 0.5085, 0.8209, 0.7773], ["O", 0.5166, 0.0331, 0.6351], ["Hf", 0.2769, 0.8914, 0.8348], ["O", 0.3457, 0.6795, 0.9625], ["Hf", 0.9782, 0.6883, 0.6596], ["N", 0.1706, 0.9971, 0.8551], ["O", 0.9072, 0.9618, 0.863], ["Hf", 0.9846, 0.8279, 0.878], ["N", 0.8733, 0.6365, 0.7537], ["Si", 0.1174, 0.964, 0.7128], ["O", 0.6616, 0.3254, 0.6309], ["O", 0.6927, 0.9707, 0.6994], ["Hf", 0.4469, 0.5132, 0.7089], ["Hf", 0.3669, 0.1565, 0.8777], ["O", 0.3426, 0.7086, 0.6346], ["O", 0.1548, 0.6923, 0.6854], ["Hf", 0.3175, 0.9853, 0.9389], ["Si", 0.143, 0.5797, 0.783], ["O", 0.5064, 0.1671, 0.9166], ["O", 0.1516, 0.8295, 0.9645], ["N", 0.1661, 0.6906, 0.8577], ["N", 0.7706, 0.2162, 0.7976], ["N", 0.8109, 0.6768, 0.6357], ["Si", 0.3931, 0.7128, 0.9284], ["N", 0.2498, 0.0446, 0.6879], ["O", 0.2383, 0.0952, 0.9153], ["N", 0.0581, 0.0802, 0.7248], ["O", 0.0421, 0.0427, 0.6345], ["N", 0.5105, 0.7684, 0.7311], ["Si", 0.7427, 0.1835, 0.7607], ["Si", 0.701, 0.6878, 0.8174], ["O", 0.2573, 0.4398, 0.7293], ["O", 0.6693, 0.3269, 0.9639], ["O", 0.1744, 0.3453, 0.6308], ["O", 0.7913, 0.856, 0.7366], ["Si", 0.5487, 0.9404, 0.7188], ["Hf", 0.6727, 0.4544, 0.7616], ["N", 0.1562, 0.8315, 0.6355], ["O", 0.7, 0.4613, 0.9143], ["N", 0.4161, 0.3645, 0.8933]]}, "structure_after_r2scan": {"lattice_angstrom": [[9.228, 5.328, 0.0], [-9.228, 5.328, 0.0], [0.0, 0.0, 45.894]], "sites_fractional": [["Si", 0.0001, 0.5041, 0.5969], ["Si", 0.1625, 0.8338, 0.5984], ["Si", 0.0076, 0.008, 0.5994], ["Si", 0.171, 0.3377, 0.5951], ["Si", 0.3354, 0.6749, 0.5987], ["Si", 0.3372, 0.172, 0.5952], ["Si", 0.5024, 0.5059, 0.5968], ["Si", 0.6685, 0.8347, 0.5975], ["Si", 0.5015, 0.005, 0.5969], ["Si", 0.6658, 0.3357, 0.5959], ["Si", 0.8297, 0.6708, 0.5975], ["Si", 0.8302, 0.168, 0.5976], ["C", 0.167, 0.6691, 0.5839], ["C", 0.3329, 0.0002, 0.584], ["C", 0.1696, 0.1708, 0.5824], ["C", 0.336, 0.5075, 0.584], ["C", 0.5028, 0.8386, 0.5844], ["C", 0.5026, 0.3396, 0.5827], ["C", 0.6667, 0.6702, 0.5822], ["C", 0.8361, 0.0036, 0.5853], ["C", 0.6661, 0.1686, 0.5826], ["C", 0.8338, 0.504, 0.5839], ["C", 0.9991, 0.8372, 0.5843], ["C", 0.9995, 0.3357, 0.5839], ["Si", 0.1667, 0.6669, 0.5427], ["Si", 0.3329, 0.9991, 0.5425], ["Si", 0.1667, 0.1667, 0.542], ["Si", 0.3342, 0.5019, 0.5425], ["Si", 0.5004, 0.8341, 0.5427], ["Si", 0.5006, 0.3349, 0.5419], ["Si", 0.6669, 0.6673, 0.5419], ["Si", 0.8341, 0.0003, 0.5431], ["Si", 0.6663, 0.1662, 0.5419], ["Si", 0.8336, 0.501, 0.5424], ["Si", 0.9997, 0.8342, 0.5429], ["Si", 0.9995, 0.3335, 0.5423], ["C", 0.1667, 0.5, 0.5287], ["C", 0.3333, 0.8333, 0.5287], ["C", 0.1667, 1.0, 0.5287], ["C", 0.3333, 0.3333, 0.5287], ["C", 0.5, 0.6667, 0.5287], ["C", 0.5, 0.1667, 0.5287], ["C", 0.6667, 0.5, 0.5287], ["C", 0.8333, 0.8333, 0.5287], ["C", 0.6667, 1.0, 0.5287], ["C", 0.8333, 0.3333, 0.5287], ["C", 0.0, 0.6667, 0.5287], ["C", 0.0, 0.1667, 0.5287], ["Si", 0.1667, 0.5, 0.4874], ["Si", 0.3333, 0.8333, 0.4874], ["Si", 0.1667, 1.0, 0.4874], ["Si", 0.3333, 0.3333, 0.4874], ["Si", 0.5, 0.6667, 0.4874], ["Si", 0.5, 0.1667, 0.4874], ["Si", 0.6667, 0.5, 0.4874], ["Si", 0.8333, 0.8333, 0.4874], ["Si", 0.6667, 1.0, 0.4874], ["Si", 0.8333, 0.3333, 0.4874], ["Si", 0.0, 0.6667, 0.4874], ["Si", 0.0, 0.1667, 0.4874], ["C", 0.1667, 0.6667, 0.4737], ["C", 0.3333, 0.0, 0.4737], ["C", 0.1667, 0.1667, 0.4737], ["C", 0.3333, 0.5, 0.4737], ["C", 0.5, 0.8333, 0.4737], ["C", 0.5, 0.3333, 0.4737], ["C", 0.6667, 0.6667, 0.4737], ["C", 0.8333, 0.0, 0.4737], ["C", 0.6667, 0.1667, 0.4737], ["C", 0.8333, 0.5, 0.4737], ["C", 0.0, 0.8333, 0.4737], ["C", 0.0, 0.3333, 0.4737], ["Si", 0.1667, 0.6667, 0.4325], ["Si", 0.3333, 0.0, 0.4325], ["Si", 0.1667, 0.1667, 0.4325], ["Si", 0.3333, 0.5, 0.4325], ["Si", 0.5, 0.8333, 0.4325], ["Si", 0.5, 0.3333, 0.4325], ["Si", 0.6667, 0.6667, 0.4325], ["Si", 0.8333, 0.0, 0.4325], ["Si", 0.6667, 0.1667, 0.4325], ["Si", 0.8333, 0.5, 0.4325], ["Si", 0.0, 0.8333, 0.4325], ["Si", 0.0, 0.3333, 0.4325], ["C", 1.0, 0.5, 0.4189], ["C", 0.1667, 0.8333, 0.4189], ["C", 0.0, 0.0, 0.4189], ["C", 0.1667, 0.3333, 0.4189], ["C", 0.3333, 0.6667, 0.4189], ["C", 0.3333, 0.1667, 0.4189], ["C", 0.5, 0.5, 0.4189], ["C", 0.6667, 0.8333, 0.4189], ["C", 0.5, 1.0, 0.4189], ["C", 0.6667, 0.3333, 0.4189], ["C", 0.8333, 0.6667, 0.4189], ["C", 0.8333, 0.1667, 0.4189], ["Si", 1.0, 0.5, 0.3777], ["Si", 0.1667, 0.8333, 0.3777], ["Si", 0.0, 0.0, 0.3777], ["Si", 0.1667, 0.3333, 0.3777], ["Si", 0.3333, 0.6667, 0.3777], ["Si", 0.3333, 0.1667, 0.3777], ["Si", 0.5, 0.5, 0.3777], ["Si", 0.6667, 0.8333, 0.3777], ["Si", 0.5, 1.0, 0.3777], ["Si", 0.6667, 0.3333, 0.3777], ["Si", 0.8333, 0.6667, 0.3777], ["Si", 0.8333, 0.1667, 0.3777], ["C", 0.1667, 0.6667, 0.3639], ["C", 0.3333, 0.0, 0.3639], ["C", 0.1667, 0.1667, 0.3639], ["C", 0.3333, 0.5, 0.3639], ["C", 0.5, 0.8333, 0.3639], ["C", 0.5, 0.3333, 0.3639], ["C", 0.6667, 0.6667, 0.3639], ["C", 0.8333, 0.0, 0.3639], ["C", 0.6667, 0.1667, 0.3639], ["C", 0.8333, 0.5, 0.3639], ["C", 0.0, 0.8333, 0.3639], ["C", 0.0, 0.3333, 0.3639], ["H", 0.1667, 0.6667, 0.3406], ["H", 0.3333, 0.0, 0.3406], ["H", 0.1667, 0.1667, 0.3406], ["H", 0.3333, 0.5, 0.3406], ["H", 0.5, 0.8333, 0.3406], ["H", 0.5, 0.3333, 0.3406], ["H", 0.6667, 0.6667, 0.3406], ["H", 0.8333, 0.0, 0.3406], ["H", 0.6667, 0.1667, 0.3406], ["H", 0.8333, 0.5, 0.3406], ["H", 0.0, 0.8333, 0.3406], ["H", 0.0, 0.3333, 0.3406], ["Si", 0.9984, 0.4975, 0.0002], ["Si", 0.1615, 0.8276, 0.0014], ["Si", 0.995, 0.9973, 0.9983], ["Si", 0.1672, 0.3279, 0.9967], ["Si", 0.3352, 0.6644, 0.9992], ["Si", 0.333, 0.1617, 0.0011], ["Si", 0.4999, 0.4929, 0.9974], ["Si", 0.6657, 0.8285, 0.0016], ["Si", 0.4969, 0.9969, 0.0011], ["Si", 0.6659, 0.3255, 0.9995], ["Si", 0.8282, 0.66, 0.0021], ["Si", 0.8317, 0.1631, 0.0016], ["C", 0.1676, 0.6637, 0.0134], ["C", 0.3283, 0.9945, 0.0146], ["C", 0.1648, 0.1627, 0.0125], ["C", 0.3326, 0.4955, 0.0115], ["C", 0.499, 0.8303, 0.0137], ["C", 0.5004, 0.3288, 0.0131], ["C", 0.6625, 0.6599, 0.0143], ["C", 0.8318, 0.9963, 0.0143], ["C", 0.6649, 0.1624, 0.0144], ["C", 0.8304, 0.494, 0.014], ["C", 0.9961, 0.8305, 0.0133], ["C", 0.0026, 0.3319, 0.0126], ["Si", 0.1672, 0.6661, 0.0547], ["Si", 0.3321, 0.999, 0.0553], ["Si", 0.1659, 0.1661, 0.0542], ["Si", 0.333, 0.4987, 0.0537], ["Si", 0.4997, 0.8327, 0.0548], ["Si", 0.5004, 0.3331, 0.0545], ["Si", 0.6651, 0.6647, 0.055], ["Si", 0.8333, 0.9993, 0.055], ["Si", 0.6662, 0.1661, 0.0551], ["Si", 0.8322, 0.4983, 0.055], ["Si", 0.9993, 0.8336, 0.0548], ["Si", 0.0016, 0.3336, 0.0543], ["C", 0.1667, 0.5, 0.0685], ["C", 0.3333, 0.8333, 0.0685], ["C", 0.1667, 1.0, 0.0685], ["C", 0.3333, 0.3333, 0.0685], ["C", 0.5, 0.6667, 0.0685], ["C", 0.5, 0.1667, 0.0685], ["C", 0.6667, 0.5, 0.0685], ["C", 0.8333, 0.8333, 0.0685], ["C", 0.6667, 1.0, 0.0685], ["C", 0.8333, 0.3333, 0.0685], ["C", 0.0, 0.6667, 0.0685], ["C", 0.0, 0.1667, 0.0685], ["Si", 0.1667, 0.5, 0.1097], ["Si", 0.3333, 0.8333, 0.1097], ["Si", 0.1667, 1.0, 0.1097], ["Si", 0.3333, 0.3333, 0.1097], ["Si", 0.5, 0.6667, 0.1097], ["Si", 0.5, 0.1667, 0.1097], ["Si", 0.6667, 0.5, 0.1097], ["Si", 0.8333, 0.8333, 0.1097], ["Si", 0.6667, 1.0, 0.1097], ["Si", 0.8333, 0.3333, 0.1097], ["Si", 0.0, 0.6667, 0.1097], ["Si", 0.0, 0.1667, 0.1097], ["C", 0.1667, 0.6667, 0.1235], ["C", 0.3333, 0.0, 0.1235], ["C", 0.1667, 0.1667, 0.1235], ["C", 0.3333, 0.5, 0.1235], ["C", 0.5, 0.8333, 0.1235], ["C", 0.5, 0.3333, 0.1235], ["C", 0.6667, 0.6667, 0.1235], ["C", 0.8333, 0.0, 0.1235], ["C", 0.6667, 0.1667, 0.1235], ["C", 0.8333, 0.5, 0.1235], ["C", 0.0, 0.8333, 0.1235], ["C", 0.0, 0.3333, 0.1235], ["Si", 0.1667, 0.6667, 0.1646], ["Si", 0.3333, 0.0, 0.1646], ["Si", 0.1667, 0.1667, 0.1646], ["Si", 0.3333, 0.5, 0.1646], ["Si", 0.5, 0.8333, 0.1646], ["Si", 0.5, 0.3333, 0.1646], ["Si", 0.6667, 0.6667, 0.1646], ["Si", 0.8333, 0.0, 0.1646], ["Si", 0.6667, 0.1667, 0.1646], ["Si", 0.8333, 0.5, 0.1646], ["Si", 0.0, 0.8333, 0.1646], ["Si", 0.0, 0.3333, 0.1646], ["C", 1.0, 0.5, 0.1782], ["C", 0.1667, 0.8333, 0.1782], ["C", 0.0, 0.0, 0.1782], ["C", 0.1667, 0.3333, 0.1782], ["C", 0.3333, 0.6667, 0.1782], ["C", 0.3333, 0.1667, 0.1782], ["C", 0.5, 0.5, 0.1782], ["C", 0.6667, 0.8333, 0.1782], ["C", 0.5, 1.0, 0.1782], ["C", 0.6667, 0.3333, 0.1782], ["C", 0.8333, 0.6667, 0.1782], ["C", 0.8333, 0.1667, 0.1782], ["Si", 1.0, 0.5, 0.2194], ["Si", 0.1667, 0.8333, 0.2194], ["Si", 0.0, 0.0, 0.2194], ["Si", 0.1667, 0.3333, 0.2194], ["Si", 0.3333, 0.6667, 0.2194], ["Si", 0.3333, 0.1667, 0.2194], ["Si", 0.5, 0.5, 0.2194], ["Si", 0.6667, 0.8333, 0.2194], ["Si", 0.5, 1.0, 0.2194], ["Si", 0.6667, 0.3333, 0.2194], ["Si", 0.8333, 0.6667, 0.2194], ["Si", 0.8333, 0.1667, 0.2194], ["C", 0.1667, 0.6667, 0.2332], ["C", 0.3333, 0.0, 0.2332], ["C", 0.1667, 0.1667, 0.2332], ["C", 0.3333, 0.5, 0.2332], ["C", 0.5, 0.8333, 0.2332], ["C", 0.5, 0.3333, 0.2332], ["C", 0.6667, 0.6667, 0.2332], ["C", 0.8333, 0.0, 0.2332], ["C", 0.6667, 0.1667, 0.2332], ["C", 0.8333, 0.5, 0.2332], ["C", 0.0, 0.8333, 0.2332], ["C", 0.0, 0.3333, 0.2332], ["H", 0.1667, 0.6667, 0.2565], ["H", 0.3333, 0.0, 0.2565], ["H", 0.1667, 0.1667, 0.2565], ["H", 0.3333, 0.5, 0.2565], ["H", 0.5, 0.8333, 0.2565], ["H", 0.5, 0.3333, 0.2565], ["H", 0.6667, 0.6667, 0.2565], ["H", 0.8333, 0.0, 0.2565], ["H", 0.6667, 0.1667, 0.2565], ["H", 0.8333, 0.5, 0.2565], ["H", 0.0, 0.8333, 0.2565], ["H", 0.0, 0.3333, 0.2565], ["N", 0.6287, 0.6627, 0.6846], ["O", 0.8616, 0.4975, 0.6939], ["O", 0.5073, 0.6664, 0.9159], ["O", 0.9415, 0.3154, 0.6969], ["O", 0.4335, 0.9313, 0.7007], ["O", 0.9395, 0.3884, 0.8378], ["O", 0.3211, 0.6369, 0.7885], ["O", 0.8355, 0.1652, 0.9667], ["O", 0.1445, 0.7888, 0.9086], ["Si", 0.0082, 0.5634, 0.8383], ["Hf", 0.9713, 0.6463, 0.9388], ["O", 0.1136, 0.2531, 0.6797], ["Si", 0.9111, 0.0957, 0.8647], ["O", 0.7377, 0.9454, 0.9154], ["N", 0.4047, 0.3068, 0.6874], ["Hf", 0.9096, 0.1024, 0.935], ["O", 0.3386, 0.1567, 0.9648], ["Hf", 0.6062, 0.1098, 0.8328], ["Si", 0.6713, 0.786, 0.711], ["O", 0.4782, 0.0007, 0.9665], ["N", 0.4563, 0.1905, 0.7505], ["O", 0.7632, 0.207, 0.9172], ["Hf", 0.6218, 0.4442, 0.8728], ["Si", 0.9445, 0.276, 0.8134], ["Hf", 0.3602, 0.9993, 0.7678], ["O", 0.9944, 0.1738, 0.8942], ["N", 0.8173, 0.1815, 0.6357], ["N", 0.4545, 0.9437, 0.8045], ["O", 0.8578, 0.732, 0.9118], ["Hf", 0.6685, 0.6767, 0.9388], ["O", 0.9791, 0.5285, 0.9055], ["Hf", 0.008, 0.3297, 0.6535], ["N", 0.0748, 0.6378, 0.804], ["O", 0.5826, 0.4982, 0.7384], ["Hf", 0.0046, 0.7638, 0.7797], ["O", 0.8907, 0.5977, 0.8549], ["O", 0.1758, 0.3129, 0.9599], ["N", 0.652, 0.2085, 0.6839], ["Hf", 0.4534, 0.1659, 0.7051], ["N", 0.9922, 0.1636, 0.8313], ["O", 0.7431, 0.0722, 0.8617], ["N", 0.582, 0.999, 0.7527], ["Hf", 0.0769, 0.2601, 0.7208], ["O", 0.6455, 0.758, 0.8014], ["O", 0.9898, 0.7871, 0.6963], ["Si", 0.7945, 0.3261, 0.7042], ["N", 0.768, 0.3013, 0.7409], ["O", 0.6523, 0.6243, 0.8512], ["N", 0.5048, 0.4834, 0.9596], ["Hf", 0.2184, 0.156, 0.661], ["O", 0.5175, 0.527, 0.6325], ["Hf", 0.6079, 0.0145, 0.8994], ["O", 0.8815, 0.1182, 0.7493], ["O", 0.6684, 0.8145, 0.9663], ["Si", 0.6614, 0.1802, 0.6478], ["O", 0.974, 0.961, 0.7789], ["Si", 0.1405, 0.6359, 0.8942], ["Si", 0.9225, 0.9845, 0.7473], ["Hf", 0.3427, 0.3113, 0.9359], ["O", 0.6779, 0.5213, 0.8004], ["N", 0.5652, 0.2633, 0.8497], ["O", 0.4222, 0.8587, 0.9203], ["O", 0.1201, 0.5543, 0.7484], ["Si", 0.6732, 0.2835, 0.9293], ["O", 0.9944, 0.5151, 0.9651], ["Hf", 0.0312, 0.6353, 0.7229], ["O", 0.2425, 0.5887, 0.9106], ["O", 0.996, 0.5013, 0.6341], ["N", 0.1589, 0.8557, 0.7427], ["N", 0.4452, 0.9809, 0.8648], ["Hf", 0.0436, 0.0018, 0.8225], ["O", 0.9822, 0.0031, 0.9624], ["Hf", 0.3105, 0.831, 0.6616], ["O", 0.6651, 0.8132, 0.633], ["Si", 0.6572, 0.6681, 0.648], ["O", 0.8219, 0.6542, 0.966], ["O", 0.3495, 0.1799, 0.6301], ["O", 0.8923, 0.7787, 0.8181], ["O", 0.0744, 0.379, 0.7909], ["O", 0.2026, 0.9595, 0.8], ["Hf", 0.5127, 0.7945, 0.7785], ["O", 0.5152, 0.0244, 0.6348], ["Hf", 0.2804, 0.8644, 0.8353], ["O", 0.3425, 0.6698, 0.9633], ["Hf", 0.9719, 0.6677, 0.6589], ["N", 0.1704, 0.9679, 0.855], ["O", 0.9092, 0.9376, 0.8621], ["Hf", 0.9779, 0.7956, 0.8754], ["N", 0.8789, 0.6071, 0.7536], ["Si", 0.1201, 0.9358, 0.7126], ["O", 0.6597, 0.3154, 0.6312], ["O", 0.6937, 0.9453, 0.7], ["Hf", 0.4504, 0.4852, 0.7089], ["Hf", 0.37, 0.1365, 0.8775], ["O", 0.3415, 0.7029, 0.6342], ["O", 0.1563, 0.67, 0.6843], ["Hf", 0.3182, 0.9732, 0.9393], ["Si", 0.148, 0.5514, 0.7828], ["O", 0.5131, 0.1455, 0.916], ["O", 0.1498, 0.8224, 0.9645], ["N", 0.1625, 0.6661, 0.8583], ["N", 0.7741, 0.1886, 0.7975], ["N", 0.81, 0.6655, 0.6353], ["Si", 0.3853, 0.6944, 0.9292], ["N", 0.2522, 0.0134, 0.687], ["O", 0.2467, 0.0832, 0.9149], ["N", 0.0631, 0.0553, 0.7239], ["O", 0.0376, 0.0325, 0.6343], ["N", 0.5142, 0.7422, 0.7319], ["Si", 0.7457, 0.1551, 0.7608], ["Si", 0.7083, 0.6653, 0.8181], ["O", 0.2628, 0.4136, 0.7301], ["O", 0.6708, 0.3136, 0.9636], ["O", 0.1705, 0.3394, 0.6307], ["O", 0.7964, 0.8289, 0.7361], ["Si", 0.5501, 0.913, 0.7196], ["Hf", 0.6798, 0.4294, 0.7623], ["N", 0.1489, 0.8179, 0.6357], ["O", 0.7075, 0.4323, 0.9131], ["N", 0.4261, 0.3467, 0.8929]]}, "definitions": "The barrier for holes is the channel's valence edge less the insulator's, and that for electrons is the insulator's conduction edge less the channel's. By our own rule, the glass's valence edge passes over one filled level for every 20 anions, which in oxides usually puts it 0.2 to 0.7 eV under the highest, and with nitrogen can put it further. Its conduction edge passes over up to as many empty levels that are spread over fewer than ten atoms.", "run_times": ["r²SCAN and HSE06 on the channel's crystal (8 atoms): 8 s on 16 vCPUs (Intel Xeon).", "melt, quench and vibrations of the glass with PET-MAD, 6 runs (110 atoms): 1,594 to 2,235 s each on 4 vCPUs (AMD EPYC).", "r²SCAN relaxation of the glass in the DFT code, 6 runs (110 atoms): 132 to 493 s each on 16 vCPUs (AMD EPYC, Intel Xeon).", "levels of the glass in the DFT code, once with HSE06 and twice with dielectric-dependent PBE0, 6 runs (110 atoms): 408 to 631 s each on 16 vCPUs (AMD EPYC, Intel Xeon).", "melt and quench of the insulator on the channel with PET-MAD, 10 runs (288 atoms): 636 to 1,786 s each on 16 vCPUs (AMD EPYC, Intel Xeon).", "r²SCAN relaxation of the stack in the DFT code, 10 runs (384 atoms): 231 to 625 s each on 16 vCPUs (AMD EPYC, Intel Xeon)."]}